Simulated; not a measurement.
{"formula": "CuGaTeSe", "space_group": "I2_12_12_1", "property": "electric field gradients and quadrupole couplings", "method": {"name": "r²SCAN+rVV10", "program": "dft", "known_error": "In our tests on 74 crystals, 83 quadrupole couplings of various elements lay typically 10% from the measured ones, and within 25% four times in five, though small ones can be far off."}, "notes": ["The gradients are for atoms at rest. Vzz is the tensor's principal value of largest size. A coupling is the size of eQVzz/h, for the isotope's tabulated quadrupole moment Q (Stone, IAEA, INDC(NDS)-0833, 2021).", "Spin–orbit coupling is left out, which can move the gradients at and beside Te. In our tests it moved some heavy elements' by next to nothing, and Bi's in Bi₂Se₃ by over half.", "The remaining notes are on the crystal's structure and ground state.", "r²SCAN+rVV10 puts Cu's and Ag's filled d levels too high, so such a compound's gap is typically 0.6 to 1.1 eV too narrow, and can close.", "With spin–orbit coupling a gap in r²SCAN+rVV10 is usually too narrow, so it needn't be nearer the real one than the gap without."], "caution": "Some of these results are doubtful; see the notes after them.", "values": {"sites": {"Cu": {"Vzz_1e21_V_per_m2": -0.64, "asymmetry": 0.9, "Vzz_axis": "at 33° to its shortest bond (to Se)", "isotope": "63Cu", "quadrupole_coupling_size_MHz": 3.4, "highest_NQR_line_MHz": 1.92}, "Ga": {"Vzz_1e21_V_per_m2": -1.2, "asymmetry": 0.75, "isotope": "69Ga", "quadrupole_coupling_size_MHz": 4.98, "highest_NQR_line_MHz": 2.71}, "Te": {"Vzz_1e21_V_per_m2": -27.1, "asymmetry": 0.86}, "Se": {"Vzz_1e21_V_per_m2": -17.5, "asymmetry": 0.61}}}, "structure": {"cell": {"a": 5.789, "b": 5.816, "c": 11.484}, "sites": [["Cu", "4c", 0, 0.25, 0.1121], ["Ga", "4c", 0, 0.25, 0.6184], ["Te", "4a", 0.7656, 0, 0.25], ["Se", "4b", 0.25, 0.0001, 0]], "relaxed_in": "r²SCAN+rVV10", "starting_structure": "a calculated one from the Materials Project"}, "ground_state": {"method": "r²SCAN+rVV10", "program": "dft", "energy_above_hull_meV_per_atom": 24, "magnetic_order": "none"}, "notes_on_the_results": {"notes": ["By Löwdin's projections, Cu's d orbitals hold 9.83 electrons, and dxy + dx²−y² − (dxz + dyz)/2 − dz² is +0.01, with z along the axis of Vzz. These counts move charge from anions to cations, so they compare only between sites with like neighbours, and to about 0.03 electron. A positive imbalance makes Vzz more positive, but uneven p orbitals, which aren't counted, often outweigh it.", "Where the asymmetry is near 1, Vzz's sign and axis say little."]}, "run_times": {"this_property": ["r²SCAN+rVV10 single point with electric field gradients (8 atoms, 200 k-points): 49 s on 4 vCPUs (Intel Xeon).", "r²SCAN+rVV10 single point (8 atoms, 200 k-points): 39 s on 4 vCPUs (AMD EPYC).", "Together these used 5.9 vCPU-minutes."]}}